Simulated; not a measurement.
{"material": "amorphous SiO₂/largely crystalline HfO₂ with an oxide layer of 50% Ga and 50% Ti", "family": "dipole layers between amorphous silica and largely crystalline hafnia", "design": {"dopant": "Ga", "codopant": "Ti", "share": 50}, "added_cations_1e14_per_cm2": {"Ga": 3.63, "Ti": 3.63}, "method": "Learned potentials made this structure. NEP89 quenched the two films, and PET-MAD relaxed them, and then, with every mass set to 25 u, melted the middle of the stack at 5000 K, held it at 3200 K for 4.5 ps, cooled it to 1400 K in 9 ps and then to 100 K, and relaxed it. r²SCAN at 500 eV (PAW, Γ point, dipole correction) then relaxed it for up to 12 steps, towards 0.12 eV/Å. Atoms tagged 0 stayed where the potentials put them, and those tagged 2 moved as one body. The undoped stacks' and crystalline oxides' values were calculated beforehand in the DFT code, with the same PAW files. A threshold shift is the vacuum step of a blank, which is the same stack with a layer of HfO₂, less this stack's.", "check_against_measurements": "This method missed its check: for six elements, differences between mean shifts were 0.32 V off, where 0.25 was allowed and predicting no change gives 0.44. That supports a large change's direction, and not its size. The other quantities are unchecked. No measured shift was compared for Ga. Measured with Ti alone, in other stacks: about +0.25 V for 1 nm of its oxide (Maeng et al., Applied Physics Letters 96, 082905, 2010).", "limits": "There is no silicon channel, gate metal or fixed charge, and the layer was put at the interface by hand. The potentials have no explicit long-range electrostatics. PET-MAD's energies favour large dipoles more than r²SCAN's do, so it probably exaggerates differences between layers. The slab's free faces can set its gap. The melt's height is fixed by an assumed volume for each oxide, which the added thickness mostly repeats.", "note": "This is one small glass. Its step scatters from glass to glass by 0.6 to 1.2 V, depending on the layer, so only the mean of many is a prediction. A state's shares are as the DFT code divides it among the atoms, and another division would give other shares.", "zero_of_the_shifts": "The blank only adds HfO₂ to HfO₂, which should shift nothing, yet its vacuum step lies 0.26 ± 0.05 V from that of the stack with no layer, for an unknown cause. So the zero of these shifts is unsure by about that much, and those from the blank were mostly more negative than the measured ones.", "threshold_shift_of_all_cells_V": {"mean": 0.102, "standard_error": 0.063, "cells": 127, "mean_from_the_stack_with_no_layer": 0.364}, "r2SCAN": {"vacuum_step_hafnia_less_silica_eV": -0.362, "slab_gap_eV": 3.155, "highest_filled_state_shares": {"Si": 0.0, "O": 0.94, "Hf": 0.06, "Ti": 0.0, "Ga": 0.0}, "lowest_empty_state_shares": {"Si": 0.02, "O": 0.22, "Hf": 0.01, "Ti": 0.75, "Ga": 0.01}, "threshold_shift_V": -0.798, "largest_force_left_eV_per_angstrom": 0.27, "dopants": {"Ga": {"effective_coordination_number": 4.48, "oxygen_bond_angstrom": 1.891, "share_of_its_oxygens_on_Si": 0.4, "share_of_its_oxygens_on_Hf": 0.4}, "Ti": {"effective_coordination_number": 3.9, "oxygen_bond_angstrom": 1.825, "share_of_its_oxygens_on_Si": 0.33, "share_of_its_oxygens_on_Hf": 0.4}}, "Si_O_Si_bridges": 42, "oxygens_on_one_Si": 12, "O_O_bonds": 0}, "structure_from_the_learned_potentials": {"cell_angstrom": [10.5, 10.5, 29.0], "elements": "Si Si O O Si O Si O Si Si O O O O O O Si O O Si O O Si O O O O O Si O O O O Si O O Si Si O O Si O Si Si O O Si Si O O O O O O Si O O O O O O O Si O O Si O Si Si O O Si O O O O O O Hf O Hf O O O Hf O O O O O O O Hf O O Hf O O O Hf O Hf Hf Hf Hf O Hf O Hf Hf O Hf O O O O O Hf O O Hf Hf O O Hf Hf O O O O O O O O O Hf Hf O O O Hf O Hf Hf Ti Ti O Ti Ga O Ti O O O O O Ga Ga O O O O Ga O O O", "tags": "0101000011100001110111100100111111100110000111000101011000111001111011102221111221112111112212221111212212212112212121122121211112111222112111121111111111111111111111", "positions_angstrom": [[4.026, 0.804, 6.107], [7.89, 4.947, 11.008], [7.85, 9.579, 5.26], [7.902, 6.182, 9.951], [6.425, 9.243, 6.018], [7.815, 1.216, 8.474], [9.622, 6.257, 5.936], [5.628, 2.714, 8.754], [4.743, 8.152, 10.654], [2.693, 2.659, 10.708], [3.662, 10.193, 15.666], [0.784, 2.546, 5.416], [5.471, 4.987, 5.467], [0.204, 5.222, 5.235], [9.85, 6.064, 7.554], [5.793, 7.787, 9.472], [7.033, 2.182, 9.559], [1.807, 9.753, 9.231], [6.724, 6.075, 7.528], [6.523, 6.407, 9.089], [10.297, 4.098, 9.502], [3.597, 3.849, 10.157], [10.374, 3.474, 11.008], [9.876, 7.841, 5.589], [8.093, 5.905, 5.426], [8.695, 10.255, 12.566], [2.8, 4.302, 5.355], [1.184, 4.244, 7.428], [4.671, 9.553, 14.581], [7.284, 1.21, 10.869], [1.404, 6.115, 9.418], [2.132, 1.852, 9.421], [5.715, 5.455, 14.792], [4.722, 4.044, 9.035], [5.562, 5.246, 9.674], [3.598, 0.368, 7.64], [8.024, 10.09, 8.384], [1.889, 6.966, 10.72], [5.261, 7.526, 12.062], [4.524, 2.376, 5.95], [1.084, 0.961, 5.719], [5.212, 10.276, 5.634], [9.383, 9.387, 5.83], [8.531, 0.1, 10.995], [6.508, 2.765, 14.464], [3.625, 1.675, 11.601], [1.238, 4.073, 5.816], [2.177, 0.593, 8.429], [4.113, 4.438, 7.607], [3.966, 10.023, 13.212], [6.049, 7.687, 5.62], [3.319, 7.521, 10.25], [2.629, 0.649, 5.238], [8.018, 9.49, 9.889], [5.949, 3.947, 15.42], [6.734, 9.429, 7.62], [9.28, 9.691, 7.436], [1.032, 0.646, 7.306], [7.662, 3.58, 10.157], [1.436, 3.363, 11.466], [0.726, 8.104, 10.908], [10.432, 10.447, 5.137], [4.257, 4.004, 6.05], [5.318, 8.228, 17.82], [9.457, 4.756, 11.745], [0.937, 9.676, 10.59], [10.113, 0.08, 10.467], [0.467, 5.274, 8.448], [3.524, 0.059, 11.79], [1.892, 8.445, 14.374], [4.478, 9.768, 10.731], [6.55, 6.152, 5.933], [5.481, 9.808, 23.051], [7.947, 8.388, 21.708], [2.932, 9.931, 23.164], [1.933, 10.268, 11.719], [9.146, 4.511, 18.27], [0.276, 1.13, 21.224], [2.57, 3.785, 16.352], [10.454, 9.959, 23.207], [9.783, 1.385, 22.854], [0.075, 6.933, 16.855], [0.256, 8.271, 21.211], [9.362, 8.792, 15.181], [9.55, 4.722, 22.721], [9.414, 9.062, 18.351], [7.038, 5.278, 12.325], [6.887, 10.31, 19.468], [6.18, 10.188, 14.476], [0.255, 4.755, 21.027], [3.043, 6.589, 23.092], [7.971, 4.537, 21.537], [9.37, 10.356, 16.675], [0.546, 3.048, 23.001], [8.416, 6.414, 23.182], [6.703, 9.993, 21.481], [4.186, 0.156, 18.863], [0.896, 9.804, 16.767], [5.375, 5.005, 21.101], [5.699, 1.564, 18.972], [5.511, 1.332, 21.245], [3.85, 8.562, 19.236], [4.186, 8.271, 22.602], [1.876, 3.044, 21.475], [2.483, 1.28, 18.746], [2.699, 8.298, 21.188], [1.588, 9.994, 21.558], [7.482, 9.76, 16.772], [4.238, 1.085, 22.855], [7.252, 5.201, 18.291], [5.256, 5.57, 17.641], [9.608, 8.064, 22.759], [0.356, 6.474, 23.063], [2.77, 7.891, 17.509], [2.776, 4.836, 21.247], [9.38, 1.748, 17.198], [5.764, 1.775, 23.863], [0.613, 4.68, 18.795], [1.038, 6.566, 19.395], [8.634, 2.994, 23.563], [6.912, 6.363, 21.664], [9.205, 3.49, 16.35], [8.022, 0.904, 22.133], [8.495, 0.769, 14.861], [4.306, 4.972, 22.756], [4.247, 6.93, 16.536], [0.566, 4.133, 16.709], [1.825, 9.8, 19.373], [2.653, 4.74, 18.044], [3.462, 3.049, 22.925], [3.91, 2.669, 19.264], [6.28, 3.635, 19.15], [0.135, 6.283, 14.047], [5.534, 6.801, 23.039], [2.716, 1.18, 21.333], [1.669, 6.498, 21.494], [4.363, 4.737, 19.312], [5.237, 8.577, 20.837], [5.994, 4.327, 23.543], [2.12, 6.269, 12.167], [0.772, 8.223, 18.247], [3.815, 6.619, 19.651], [7.292, 8.594, 18.321], [6.823, 2.842, 22.623], [6.178, 6.611, 13.379], [9.175, 7.002, 15.758], [7.142, 3.997, 16.581], [1.858, 6.706, 13.96], [9.577, 4.83, 13.639], [4.468, 3.541, 15.93], [1.833, 10.077, 15.219], [1.306, 2.882, 19.466], [9.857, 3.147, 14.343], [7.831, 6.937, 17.064], [2.802, 5.769, 15.298], [6.095, 1.491, 17.108], [7.961, 9.449, 14.097], [9.755, 1.443, 13.506], [9.677, 2.215, 11.746], [7.522, 7.646, 13.829], [4.83, 7.939, 14.82], [7.199, 6.747, 19.638], [6.704, 1.215, 15.452], [2.291, 1.88, 16.904], [0.768, 0.666, 14.277], [8.656, 5.293, 15.132]]}, "structure_after_r2SCAN": {"cell_angstrom": [10.5, 10.5, 29.0], "elements": "Si Si O O Si O Si O Si Si O O O O O O Si O O Si O O Si O O O O O Si O O O O Si O O Si Si O O Si O Si Si O O Si Si O O O O O O Si O O O O O O O Si O O Si O Si Si O O Si O O O O O O Hf O Hf O O O Hf O O O O O O O Hf O O Hf O O O Hf O Hf Hf Hf Hf O Hf O Hf Hf O Hf O O O O O Hf O O Hf Hf O O Hf Hf O O O O O O O O O Hf Hf O O O Hf O Hf Hf Ti Ti O Ti Ga O Ti O O O O O Ga Ga O O O O Ga O O O", "tags": "0101000011100001110111100100111111100110000111000101011000111001111011102221111221112111112212221111212212212112212121122121211112111222112111121111111111111111111111", "positions_angstrom": [[4.026, 0.804, 6.107], [8.027, 5.052, 10.91], [7.85, 9.579, 5.26], [7.839, 6.304, 9.91], [6.425, 9.243, 6.018], [7.815, 1.216, 8.474], [9.622, 6.257, 5.936], [5.628, 2.714, 8.754], [4.607, 8.193, 10.543], [2.69, 2.651, 10.726], [3.163, 10.865, 15.37], [0.784, 2.546, 5.416], [5.471, 4.987, 5.467], [0.204, 5.222, 5.235], [9.85, 6.064, 7.554], [5.634, 7.808, 9.345], [7.048, 2.232, 9.536], [1.703, 9.793, 9.234], [6.724, 6.075, 7.528], [6.445, 6.45, 9.063], [10.298, 4.059, 9.447], [3.622, 3.826, 10.181], [10.386, 3.585, 11.016], [9.876, 7.841, 5.589], [8.093, 5.905, 5.426], [8.404, 10.178, 12.526], [2.8, 4.302, 5.355], [1.184, 4.244, 7.428], [4.201, 9.851, 14.641], [7.223, 1.275, 10.85], [1.3, 6.128, 9.492], [2.168, 1.857, 9.413], [5.338, 5.623, 14.39], [4.719, 4.042, 9.041], [5.535, 5.266, 9.677], [3.598, 0.368, 7.64], [8.024, 10.09, 8.384], [1.736, 7.077, 10.744], [5.192, 7.5, 11.891], [4.524, 2.376, 5.95], [1.084, 0.961, 5.719], [5.212, 10.276, 5.634], [9.383, 9.387, 5.83], [8.389, 0.09, 11.007], [6.012, 3.056, 14.646], [3.58, 1.656, 11.655], [1.238, 4.073, 5.816], [2.177, 0.593, 8.429], [4.113, 4.438, 7.607], [3.802, 9.768, 13.086], [6.049, 7.687, 5.62], [3.162, 7.59, 10.209], [2.629, 0.649, 5.238], [7.951, 9.483, 9.875], [5.419, 4.338, 15.424], [6.734, 9.429, 7.62], [9.28, 9.691, 7.436], [1.032, 0.646, 7.306], [7.653, 3.669, 10.127], [1.438, 3.378, 11.451], [0.548, 8.203, 10.846], [10.432, 10.447, 5.137], [4.257, 4.004, 6.05], [4.666, 8.985, 17.916], [9.584, 4.969, 11.59], [0.794, 9.775, 10.575], [9.977, 0.202, 10.513], [0.467, 5.274, 8.448], [3.413, 0.038, 11.763], [1.32, 8.981, 14.402], [4.365, 9.809, 10.648], [6.55, 6.152, 5.933], [4.806, 10.594, 23.071], [7.271, 9.175, 21.729], [2.256, 10.718, 23.185], [1.804, 10.355, 11.691], [8.558, 5.176, 18.245], [-0.391, 1.944, 21.242], [1.991, 4.416, 16.314], [9.779, 10.746, 23.228], [9.107, 2.171, 22.875], [-0.556, 7.48, 17.057], [-0.431, 9.044, 21.213], [8.807, 9.297, 15.289], [8.874, 5.509, 22.742], [8.729, 9.761, 18.334], [7.4, 5.466, 12.392], [6.216, 11.027, 19.485], [5.69, 10.544, 14.511], [-0.414, 5.551, 21.056], [2.367, 7.375, 23.112], [7.295, 5.323, 21.558], [8.81, 10.99, 16.615], [-0.129, 3.834, 23.021], [7.74, 7.201, 23.202], [6.027, 10.779, 21.502], [3.502, 0.919, 18.926], [0.277, 10.466, 16.805], [4.688, 5.828, 21.108], [5.045, 2.301, 19.019], [4.835, 2.119, 21.266], [3.197, 9.384, 19.285], [3.51, 9.058, 22.623], [1.2, 3.83, 21.496], [1.796, 2.043, 18.808], [2.023, 9.084, 21.209], [0.912, 10.781, 21.578], [6.85, 10.538, 16.777], [3.562, 1.871, 22.876], [6.669, 5.874, 18.321], [4.724, 6.202, 17.687], [8.932, 8.85, 22.78], [-0.32, 7.261, 23.084], [2.046, 8.802, 17.574], [2.101, 5.623, 21.268], [8.729, 2.374, 17.099], [5.088, 2.562, 23.883], [0.018, 5.496, 18.702], [0.476, 7.324, 19.45], [7.958, 3.781, 23.584], [6.236, 7.15, 21.685], [8.624, 4.148, 16.325], [7.346, 1.691, 22.154], [8.029, 1.184, 14.692], [3.63, 5.758, 22.777], [3.399, 7.504, 16.896], [-0.002, 4.748, 16.708], [1.103, 10.604, 19.436], [2.112, 5.546, 17.929], [2.787, 3.835, 22.946], [3.256, 3.43, 19.267], [5.68, 4.334, 19.23], [-0.293, 6.746, 13.838], [4.859, 7.587, 23.059], [2.04, 1.966, 21.354], [0.994, 7.285, 21.514], [3.767, 5.432, 19.325], [4.576, 9.301, 20.878], [5.319, 5.114, 23.563], [1.945, 6.543, 12.254], [0.09, 8.97, 18.34], [3.206, 7.374, 19.388], [6.612, 9.302, 18.342], [6.148, 3.628, 22.644], [6.127, 6.725, 13.236], [8.556, 7.567, 15.876], [6.568, 4.667, 16.58], [1.397, 7.227, 13.928], [9.069, 5.348, 13.522], [3.906, 4.18, 15.948], [1.324, 10.583, 15.266], [0.691, 3.724, 19.452], [9.292, 3.699, 14.336], [7.177, 7.618, 17.089], [2.189, 6.362, 15.358], [5.39, 2.176, 17.167], [7.475, 9.874, 14.065], [9.358, 1.986, 13.587], [9.559, 2.439, 11.793], [7.024, 8.029, 14.008], [4.178, 8.374, 15.272], [6.598, 7.477, 19.64], [6.125, 1.51, 15.645], [1.7, 2.534, 16.948], [0.365, 1.216, 14.305], [8.225, 5.896, 15.111]]}, "run_times": ["melt and quench of 2 cells with the learned potential PET-MAD, 64 runs (166 atoms): 3,446 to 5,649 s each on 4 vCPUs (AMD EPYC).", "r²SCAN relaxation, 128 runs (166 atoms): 92 to 744 s each on 16 vCPUs (AMD EPYC, Intel Xeon).", "HSE06 single point, 4 runs (166 atoms): 446 to 1,304 s each on 16 vCPUs (AMD EPYC, Intel Xeon)."]}